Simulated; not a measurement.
{"formula": "K2EuGeSe5", "space_group": "P2_1/c", "property": "a calculation that gave no result", "of": {"calculation": "magnetocrystalline anisotropy", "settings": {"functional": "r2SCAN", "self-consistent": true}}, "method": {"name": "magnetocrystalline anisotropy, for the crystal as relaxed in r²SCAN+rVV10", "program": "dft"}, "notes": ["The remaining notes are on the crystal's structure and ground state.", "r²SCAN can make the volume of a compound of divalent Eu 5% too small.", "r²SCAN puts europium's filled 4f states too high, so the real gap may be much wider than r²SCAN's.", "r²SCAN+rVV10 can choose the wrong magnetic order, or give one to a crystal that really has none."], "caution": "The crystal's structure or ground state is in some doubt; see the notes after the results.", "structure": {"cell": {"a": 11.747, "b": 9.885, "c": 8.801, "beta": 90.51}, "sites": [["K", "4e", 0.0417, 0.2042, 0.0223], ["K", "4e", 0.1985, 0.5496, 0.8705], ["Eu", "4e", 0.4844, 0.2283, 0.1029], ["Ge", "4e", 0.2525, 0.0175, 0.7985], ["Se", "4e", 0.0687, 0.5123, 0.1979], ["Se", "4e", 0.2531, 0.6425, 0.5037], ["Se", "4e", 0.2894, 0.2425, 0.8662], ["Se", "4e", 0.4066, 0.537, 0.1355], ["Se", "4e", 0.4181, 0.5649, 0.67]], "relaxed_in": "r²SCAN+rVV10", "starting_structure": "a measured one from the Crystallography Open Database"}, "ground_state": {"method": "r²SCAN+rVV10", "program": "dft", "energy_above_hull_meV_per_atom": 17, "magnetic_order": "ferromagnetic", "kind_of_order_is_decided_in_this_method": false}, "notes_on_the_results": {"notes": ["The anisotropy is not settled, since the spins' response to spin–orbit coupling comes out unstable. An unstable response may be the method's fault, or the calculated collinear order may be no minimum.", "The remaining notes are on the crystal's structure and ground state.", "The magnetic order is undecided, since the lowest states are too close to rank with confidence."]}, "run_times": {"this_calculation": ["r²SCAN single point with force-theorem magnetic anisotropy, stopped by an error, 3 runs (36 atoms, 3×3×3 k-mesh, spin-polarised): 7.3 to 17 min each on 16 vCPUs, summing to 35 min."]}}